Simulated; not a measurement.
{"formula": "AlO(OH)", "space_group": "Pmn2_1", "property": "relaxed structure and ground state", "method": {"name": "vdW-DF2", "program": "VASP 6.6.1", "in_general": "The crystal is relaxed with density functional theory in VASP, a plane-wave PAW code, using vdW-DF2, a nonlocal van der Waals functional, with spin. DFT starts from a learned potential's guess (PET-MAD or PET-OMat) where that lies near the starting structure, and from the starting structure too where the guess goes far. A few collinear magnetic orders are tried wherever a moment survives, and the relaxation keeps the starting symmetry unless such an order lowers it. All this is at 0 K, for perfectly ordered crystals, without zero-point energy, spin–orbit coupling or a Hubbard U. VASP gives the energies, forces and stresses, and our own optimiser moves the atoms and the cell, with the stress corrected for the finite cutoff."}, "structure": {"cell": {"a": 2.883, "b": 4.379, "c": 4.874}, "sites": [["Al", "2a", 0, 0.2119, 0], ["O", "2a", 0, -0.0057, 0.3337], ["O", "2a", 0, 0.513, 0.6373], ["H", "2a", 0, 0.3295, 0.516]], "relaxed_in": "vdW-DF2", "starting_structure": "a measured one from the Crystallography Open Database", "before_relaxation": {"space_group": "Pmn2_1", "cell": {"a": 2.832, "b": 4.224, "c": 4.712}, "sites": [["Al", "2a", 0, 0.2251, 0], ["O", "2a", 0, 0.0013, 0.344], ["O", "2a", 0, 0.5008, 0.647], ["H", "2a", 0, 0.3002, 0.5166]]}}, "values": {"volume_Å3_per_atom": 7.69, "density_g_per_cm3": 3.24, "formation_energy_eV_per_atom": -2.462, "band_gap_eV": 5.21, "least_direct_gap_eV": 5.33, "magnetic_order": "none"}, "measured": ["Measured at an unlisted temperature: a = 2.832 Å, b = 4.224 Å and c = 4.712 Å (Komatsu et al., Physics and Chemistry of Minerals 38, 727, 2011; COD 1544547). That crystal was made under high pressure. The relaxed volume is 9.2% larger. In the measured cell, the relaxed fractional coordinates put every atom but H within 0.07 Å of its measured place, and every H within 0.13 Å. A measured place of H is often rough, above all where it was found with X-rays, which hardly see H and put it too near the atom that it is bonded to."], "notes_on_the_results": {"notes": ["Relaxed AlO(OH): space group Pmn2_1, 8 atoms in the primitive cell, 7.69 Å³ per atom, 3.24 g/cm³", "Neighbours: Al has 6 O at 1.88 to 2.21 Å [AlO₆ octahedron, uneven bonds, angles 83 to 100°]. O1 has 1 H at 1.72 Å on another atom and 3 Al (2 at 1.88 and 1 at 1.89 Å). O2 has 1 H at 1.00 Å and 3 Al (2 at 1.99 and 1 at 2.21 Å). H has 1 O at 1.00 Å, and faces 1 O at 1.72 Å (O–H···O 175°). The shortest Al–Al distance is 2.88 Å.", "Formation energy: −2.462 eV per atom, from fcc Al (space group Fm-3m), O₂ molecules and H₂ molecules.", "Magnetism: no moments survive from a start with parallel spins.", "Band gap (vdW-DF2): 5.21 eV, indirect, from the zone-boundary point k = (0, 0.5, 0) to Γ. The least direct gap is 5.33 eV, at Γ. Here k is in the reciprocal axes of the conventional cell."]}, "run_times": {"this_calculation": ["VASP, vdW-DF2 single point, 2 runs (8 atoms): 17 s (90 k-points, spin-polarised, light settings) and 27 s (320 k-points) on 16 vCPUs (Intel Xeon).", "The learned potential PET-OMat, finite-difference Hessian to precondition DFT's relaxation (8 atoms): 13 s on 4 vCPUs (AMD EPYC).", "VASP, vdW-DF2 relaxation (8 atoms, 90 k-points, 6 steps): 70 s on 16 vCPUs (Intel Xeon).", "VASP, vdW-DF2 single point with band energies (8 atoms, 144 k-points, bands at 192 k-points): 42 s on 16 vCPUs (AMD EPYC).", "Together these used 42 vCPU-minutes."]}}